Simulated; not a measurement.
{"formula": "Ti6PtSe2", "space_group": "P-62m", "property": "relaxed structure and formation energy", "method": {"name": "r²SCAN", "program": "dft", "known_error": "On compounds other than oxides and halides in our tests, it missed measured formation enthalpies by 0.06 eV per atom and volumes by 1.6% on average. Its competing phases and elements may have used any of our builds. Put on one zero, their energies agreed within 0.13 meV per atom in nine of ten, but about one magnetic run in fifty ended in another state."}, "notes": ["A learned potential took the relaxation's first steps, and DFT finished it. No distortion of lower symmetry was looked for, except any that an order of spins or orbitals brings, so the crystal may be unstable against one.", "The values with spin–orbit coupling rest on a further run, with no atom moved. All the others leave it out.", "The hull is built from a list of measured and predicted phases of these elements, in the same method. Most of those were relaxed by a learned potential and then loosely by DFT, which in a few left the potential's cell as it was.", "In our tests the cohesive energies of 22 transition metals missed by 0.4 eV per atom on average, and a compound carries its elements' errors in proportion.", "The states at the Fermi level are averaged over about 0.1 eV.", "A label such as Ti1 counts that element's sites, in the structure's order.", "The formation energy is relative to ω-Ti (lower in r²SCAN than its usual form), fcc Pt and trigonal Se.", "Our list of phases has no other structure of this formula, so none was compared."], "values": {"formation_energy_eV_per_atom": -0.825, "energy_above_hull_meV_per_atom": 82, "cohesive_energy_eV_per_atom": 5.14, "band_gap_eV": 0.0, "states_at_fermi_level_per_eV_per_atom": 0.47, "unenhanced_sommerfeld_coefficient_mJ_per_K2_per_mol_of_atoms": 1.1, "density_g_per_cm3": 7.25, "volume_Å3_per_atom": 16.29, "magnetic_order": "none", "formation_energy_with_spin_orbit_eV_per_atom": -0.828, "band_gap_with_spin_orbit_eV": 0.0, "states_at_fermi_level_with_spin_orbit_per_eV_per_atom": 0.48, "dimensions_of_bonding": 3, "is_polar": false, "nearest_neighbours_Å": {"Ti–Pt": 2.52, "Ti–Se": 2.61}, "neighbours": {"Ti1": "4 Se at 2.72 Å, 8 Ti (2 at 2.84, 4 at 3.08 and 2 at 3.48 Å) and 1 Pt at 2.90 Å", "Ti2": "2 Pt at 2.52 Å, 2 Se at 2.61 Å and 10 Ti at 2.84 to 3.48 Å", "Pt": "9 Ti (6 at 2.52 and 3 at 2.90 Å)", "Se": "9 Ti (3 at 2.61 and 6 at 2.72 Å)"}, "shortest_distances_of_other_pairs_Å": {"Pt–Pt": 3.48}, "lowest_mixture_of_other_formulas": [{"formula": "Ti3Pt", "space_group": "Pm-3n", "share_of_atoms": 0.444, "formation_energy_eV_per_atom": -0.694, "structure_is_from": "the Materials Project"}, {"formula": "Ti5Se4", "space_group": "I4/m", "share_of_atoms": 0.333, "formation_energy_eV_per_atom": -1.177, "structure_is_from": "the Materials Project"}, {"formula": "Ti2Se", "space_group": "Pnnm", "share_of_atoms": 0.222, "formation_energy_eV_per_atom": -0.927, "structure_is_from": "the Materials Project"}], "energy_above_that_mixture_meV_per_atom": 82}, "structure": {"cell": {"a": 6.977, "c": 3.479}, "sites": [["Ti", "3f", 0.4161, 0, 0], ["Ti", "3g", 0.7384, 0, 0.5], ["Pt", "1a", 0, 0, 0], ["Se", "2d", "1/3", "2/3", 0.5]], "relaxed_in": "r²SCAN", "before_relaxation": {"source": "a calculated one from the Alexandria database", "space_group": "P-62m", "cell": {"a": 7.009, "c": 3.482}, "sites": [["Ti", "3f", 0.415, 0, 0], ["Ti", "3g", 0.7376, 0, 0.5], ["Pt", "1a", 0, 0, 0], ["Se", "2d", "1/3", "2/3", 0.5]]}}, "notes_on_the_results": {"notes": ["Through its 4 Se, Ti1 shares edges with 8 Ti, and corners with 16 Ti (Ti–Se–Ti 70 to 140°). Through its 2 Se, Ti2 shares edges with 2 Ti, and corners with 12 Ti (Ti–Se–Ti 70 to 140°). That count leaves out Pt.", "No lower state came from starting with parallel or opposed spins."]}, "run_times": {"relaxation_and_ground_state": ["The learned potential PET-MAD, first guess at the structure, which DFT may not use (9 atoms): 16 s on 4 vCPUs (AMD EPYC).", "r²SCAN single point, 9 runs: from 12 s (9 atoms, 250 k-points, light settings) to 75 s (18 atoms, 5×5×5 k-mesh, spin-polarised, light settings) on 4 vCPUs (Intel Xeon), summing to 5.6 min.", "r²SCAN single point, 3 runs (18 atoms, 180 k-points, spin-polarised, light settings): 16 to 36 s each on 16 vCPUs (AMD EPYC), summing to 70 s.", "r²SCAN relaxation (9 atoms, 297 k-points, 6 steps): 50 s on 4 vCPUs (Intel Xeon).", "r²SCAN single point with band energies (9 atoms, 396 k-points, bands at 158 k-points): 11 s on 16 vCPUs (AMD EPYC).", "r²SCAN single point with density of states (9 atoms, 225 k-points, 1,800-point k-mesh for the density of states): 57 s on 4 vCPUs (Intel Xeon).", "r²SCAN+SOC single point with density of states (9 atoms, 225 k-points, 1,800-point k-mesh for the density of states): 22 s on 16 vCPUs (AMD EPYC).", "Together these used 58 vCPU-minutes."]}}